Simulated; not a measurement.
{"formula": "Rb2TlCrF6", "space_group": "Fm-3m", "property": "magnetic ground state among collinear orders", "method": {"name": "r²SCAN+U (U = 1 eV on Cr)", "program": "dft", "known_error": "On oxides and halides with a U in our tests, it told rightly whether a magnet has a net moment or is an antiferromagnet in 158 of 184, missed measured ordered moments by 0.3 μB on average, and gave an order to 10 of 11 that really have none. Its competing phases and elements may have used any of our builds. Put on one zero, their energies agreed within 0.13 meV per atom in nine of ten, but about one magnetic run in fifty ended in another state."}, "notes": ["The moments are spins alone, and a site's is that within a sphere whose radius is about 0.4 of its atom's shortest bond.", "The values with spin–orbit coupling rest on a further run, with no atom moved and the spins started along c. All the others leave it out.", "In our tests on five chlorides and bromides, the gap in r²SCAN with a U was up to 1.5 eV too narrow. We have tested no fluoride, whose gap may be several eV too narrow.", "With spin–orbit coupling a gap in r²SCAN+U is usually too narrow, so it needn't be nearer the real one than the gap without."], "caution": "Some of these results are doubtful; see the notes after them.", "structure": {"cell": {"a": 9.029}, "sites": [["Rb", "8c", 0.25, 0.25, 0.25], ["Tl", "4a", 0, 0, 0], ["Cr", "4b", 0.5, 0.5, 0.5], ["F", "24e", 0.288, 0, 0]], "relaxed_in": "r²SCAN+U (U = 1 eV on Cr)", "starting_structure": "a calculated one from the Materials Project"}, "values": {"magnetic_order": "antiferromagnetic", "kind_of_order_is_decided_in_this_method": false, "net_moment_μB_per_formula_unit": 0.0, "site_moments_μB": {"Cr": [2.41, -2.41]}, "with_spin_orbit": {"sizes_of_spin_moments_μB": {"Cr": 2.41}}, "without_it_on_the_same_k_points": {"sizes_of_spin_moments_μB": {"Cr": 2.41}}, "list_of_orders": [{"order": "the ground state's order (spins opposed in half of the Cr–Cr pairs at 6.38 Å)", "energy_meV_per_magnetic_atom": -0.4}, {"order": "spins opposed in 2/3 of the Cr–Cr pairs at 6.38 Å", "energy_meV_per_magnetic_atom": -0.2}, {"order": "parallel spins", "energy_meV_per_magnetic_atom": 0}, {"order": "no moments", "energy_meV_per_magnetic_atom": 3894}]}, "ground_state": {"method": "r²SCAN+U", "program": "dft", "energy_above_hull_meV_per_atom": 18}, "notes_on_the_results": {"notes": ["By their coarse meshes of k-points, the list's energies can be several meV off.", "The lowest orders that were compared lie within 1 meV per magnetic atom of each other, so in this method the crystal would order only below about 10 K, if at all, unless other pairs of spins couple more strongly.", "The magnetic order is undecided, since the lowest states are too close to rank with confidence. One of them has a net moment of 3.0 μB per formula unit, and the values are for another. Spins are opposed in half of the Cr–Cr pairs at 6.38 Å and in all at 9.03 Å. The spins form alternating (111) layers, 5.2 Å apart. With its spins parallel, the net moment is 3.00 μB per formula unit, which counts the spin outside the spheres too.", "This is the lowest state found from four collinear starts. The list's distances and energies, per Cr, are from rougher runs with fewer k-points, on the structure relaxed from parallel spins. With the full k-points, and relaxed only where that promised a gain, this state lies 0.4 meV per Cr below parallel spins. Relaxing this order promised next to no gain, so its structure is the one to which the parallel start relaxed. The gap depends on the order: in r²SCAN+U and on the same k-points, another state, with a net moment of 3.0 μB per formula unit, has a gap that is 0.19 eV narrower. In the list, the state at +3894 is a metal."]}}